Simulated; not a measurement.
{"formula": "Ti6PdGe", "space_group": "Pm-3", "property": "orbital make-up of the electronic states", "method": {"name": "r²SCAN, with Löwdin's projections of the states", "program": "our DFT code", "known_error": "In our tests on 61 crystals, our DFT code and VASP agreed within 0.05 eV on a centre and 1 point on a share nine times in ten, but another choice of orbitals often changes a share by 10 to 60% of itself, and typically moves a centre by 0.1 eV, or by 0.3 for an early metal's d and 0.7 for a metal's p."}, "notes": ["Our DFT code projects the states on free atoms' orbitals, made orthogonal by Löwdin's method, and our own script averages over energy, so counts and shares are approximate.", "A shell's centre is the mean energy of the middle 80% of its filled states, over all its element's atoms, and its marks are the means around their 10% and 90% points. Its count includes its share of the bonds, so a formally empty shell has one too.", "Energies are from the Fermi level, and states are counted down to −12 eV, or −17 for Ti 3d, Ge 4s and Ge 4p. A shell may have gaps between its marks, so its centre is a mean and needn't be a level. Weight in a distant band can pull a mark far out, and the centre too.", "Densities of states are of both spins, and are converged to about 5%, except beside narrow peaks and in dips. Those at the Fermi level are averaged over about 0.1 eV, so beside a steep edge they take in its tail.", "The rest of the states lies in shells that aren't named, such as most elements' outer s, or in no orbital, as between the atoms. Most metals' empty p shells aren't projected on, so their neighbours' counts and shares take in part of that weight."], "caution": "The crystal's structure or ground state is in some doubt; see the notes after the results.", "structure": {"cell": {"a": 5.038}, "sites": [["Ti", "6f", 0.2462, 0, 0.5], ["Pd", "1a", 0, 0, 0], ["Ge", "1b", 0.5, 0.5, 0.5]], "relaxed_in": "r²SCAN", "starting_structure": "a calculated one from the Alexandria database"}, "values": {"filled_shells": {"Ti 3d": {"electrons_per_atom": 3.0, "centre_eV": -1.18, "lower_mark_eV": -3.7, "upper_mark_eV": -0.2}, "Pd 4d": {"electrons_per_atom": 9.1, "centre_eV": -3.89, "lower_mark_eV": -4.3, "upper_mark_eV": -2.7}, "Ge 4s": {"electrons_per_atom": 1.4, "centre_eV": -9.29, "lower_mark_eV": -9.6, "upper_mark_eV": -6.3}, "Ge 4p": {"electrons_per_atom": 3.3, "centre_eV": -3.23, "lower_mark_eV": -4.8, "upper_mark_eV": -1.4}}, "states_at_the_fermi_level_per_eV_per_atom": 1.07, "mean_states_per_eV_per_atom_in_ranges_from_the_fermi_level": {"−1.5 to 0 eV": 1.25, "−0.3 to 0 eV": 1.38, "0 to 0.3 eV": 0.69, "0 to 1.5 eV": 1.0}, "shares_at_the_fermi_level_percent": {"Ti 3d": 85, "Ge 4p": 2, "Pd 4d": 2, "the rest": 11}, "states_at_the_fermi_level_per_eV_per_atom_of_its_element": {"Ti 3d": 1.22, "Pd 4d": 0.13, "Ge 4s": 0.014, "Ge 4p": 0.18}}, "ground_state": {"method": "r²SCAN", "program": "our DFT code", "energy_above_hull_meV_per_atom": 21, "magnetic_order": "ferromagnetic", "kind_of_order_is_decided_in_this_method": false}, "notes_on_the_results": {"notes": ["Within 1.5 eV of the Fermi level the density of states, per eV and atom and averaged over about 0.1 eV, is highest (1.74) at −0.35 eV. It stays above half of that from −1.18 to +0.08 eV. Within 1.5 eV of the Fermi level it is lowest (0.50) at the upper end of that range.", "The remaining notes are on the crystal's structure and ground state.", "The magnetic order is undecided, since the lowest states are too close to rank with confidence. DFT often gives a metal weak moments that the real one lacks, so this one's may not be real."]}, "run_times": {"this_property": ["Our DFT code, r²SCAN single point with density of states, 2 runs (8 atoms, 13×13×13 k-mesh for the density of states, spin-polarised): 21 s (7×7×7 k-mesh) and 33 s (11×11×11 k-mesh) on 16 vCPUs (AMD EPYC)."]}}